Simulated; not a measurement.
{"formula": "FeVO4", "space_group": "Imma", "property": "relaxed structure and formation energy", "method": {"name": "r²SCAN+U (U = 2.5 eV on Fe and 1 eV on V)", "program": "dft", "known_error": "On oxides and halides with a U in our tests, it missed measured formation enthalpies by 0.03 eV per atom and volumes by 1% on average. Its competing phases and elements may have used any of our builds. Put on one zero, their energies agreed within 0.13 meV per atom in nine of ten, but about one magnetic run in fifty ended in another state."}, "notes": ["A learned potential took the relaxation's first steps, and DFT finished it. No distortion of lower symmetry was looked for, except any that an order of spins or orbitals brings, so the crystal may be unstable against one.", "The hull is built from a list of measured and predicted phases of these elements, in the same method. Most of those were relaxed by a learned potential and then loosely by DFT, which in a few left the potential's cell as it was.", "The energies of the metals with a U, and of O₂, F₂ and Cl₂, each have a shift that is fitted to measured formation enthalpies.", "A label such as O1 counts that element's sites, in the structure's order.", "The formation energy is relative to Fe's fitted energy, V's fitted energy and O₂'s fitted energy.", "The relaxed crystal is itself among the listed phases, one from the Materials Project.", "In our tests on oxides, the gap in r²SCAN with a U missed measured ones by 0.5 eV on average, and was about as often too wide as too narrow.", "r²SCAN+U can choose the wrong magnetic order, or give one to a crystal that really has none."], "structure": {"cell": {"a": 6.064, "b": 6.099, "c": 6.791}, "sites": [["Fe", "4c", 0.25, 0.25, 0.25], ["V", "4e", 0, 0.25, 0.7016], ["O", "8h", 0, 0.0393, 0.2278], ["O", "8i", 0.2208, 0.25, 0.5519]], "relaxed_in": "r²SCAN+U (U = 2.5 eV on Fe and 1 eV on V)", "before_relaxation": {"source": "a calculated one from the Alexandria database", "space_group": "Imma", "cell": {"a": 6.054, "b": 6.26, "c": 6.842}, "sites": [["Fe", "4c", 0.25, 0.25, 0.25], ["V", "4e", 0, 0.25, 0.7098], ["O", "8h", 0, 0.0414, 0.2318], ["O", "8i", 0.2268, 0.25, 0.5557]]}}, "values": {"formation_energy_eV_per_atom": -2.033, "energy_above_hull_meV_per_atom": 38, "band_gap_eV": 1.77, "gap_is_direct": false, "least_direct_gap_eV": 2.1, "density_g_per_cm3": 4.52, "volume_Å3_per_atom": 10.47, "magnetic_order": "antiferromagnetic", "kind_of_order_is_decided_in_this_method": true, "net_moment_μB_per_formula_unit": 0.0, "dimensions_of_bonding": 3, "is_polar": false, "nearest_neighbours_Å": {"V–O": 1.68, "Fe–O": 1.99}, "neighbours": {"Fe": "6 O (4 at 1.99 and 2 at 2.06 Å) [FeO₆ octahedron, angles 80 to 100°]", "V": "6 O (2 at 1.68, 2 at 1.83 and 2 at 2.38 Å)", "O1": "1 V at 1.83 Å and 2 Fe at 1.99 Å", "O2": "2 V at 1.68 and 2.38 Å and 1 Fe at 2.06 Å"}, "shortest_distances_of_other_pairs_Å": {"Fe–Fe": 3.03, "V–V": 3.1, "Fe–V": 3.42}, "lowest_mixture_of_other_formulas": [{"formula": "Fe2V4O13", "space_group": "P2_1/c", "share_of_atoms": 0.792, "formation_energy_eV_per_atom": -2.169, "structure_is_from": "the Materials Project"}, {"formula": "Fe2O3", "space_group": "R-3c", "share_of_atoms": 0.208, "formation_energy_eV_per_atom": -1.703, "structure_is_from": "the Materials Project"}], "energy_above_that_mixture_meV_per_atom": 38}, "measured": ["Measured on FeVO4 (phase I, P-1): band gap 2.1 eV.", "Measured on FeVO4 (phase not stated): density 3.65 g/cm³ (crystalline phase).", "Measured on FeVO4 (P-1): density 3.68 g/cm³.", "Measured on FeVO4 (P-1): formation enthalpy -277.72 kcal/mol (298 K).", "Measured on FeVO4 (P-1): formation enthalpy -277.72 kcal/mol, or -2.0072 eV/atom (298 K).", "Measured on FeVO4 (P-1): optical gap 2.1 eV.", "Measured on VFeO4 (Cmcm): volume 11.86 Å³/atom (diffraction)."], "notes_on_the_results": {"notes": ["Through its 6 O, Fe shares edges with 2 Fe, and corners with 8 V. Through its 6 O, V shares edges with 2 V, and corners with 8 Fe.", "Another structure of this formula, a measured one (COD 1525160) in space group P-1, lies 38 meV per atom below the crystal. That structure has a formation energy of −2.071 eV per atom and 13.0 Å³ per atom, and is listed with 36 atoms in its primitive cell. On its own mesh of k-points, that structure's gap is 2.6 eV in r²SCAN+U (a full calculation may find another magnetic order, and a gap that differs by about 1 eV).", "Occupations of the d shells' natural orbitals, out of 1 for each spin, with U = 2.5 eV on Fe and 1 eV on V: Fe, majority 1.00, 0.99 × 2, 0.98 × 2 and minority 0.27, 0.22, 0.10 × 2, 0.07; V, 0.37, 0.36, 0.32, 0.28, 0.26 in both spins.", "The band gap is indirect, from a point near k = (0, 0.22, 0) to the zone-boundary point k = (0, 0, 1). The least direct gap lies at Γ. Here k is in the reciprocal axes of the conventional cell."]}, "run_times": {"relaxation_and_ground_state": ["The learned potential PET-OMat, first guess at the structure, which DFT may not use (12 atoms): 6 s on 4 vCPUs (AMD EPYC).", "r²SCAN+U single point, 13 runs: from 7 s (12 atoms, 4×4×4 k-mesh, light settings) to 41 s (24 atoms, 32 k-points, spin-polarised, light settings) on 4 vCPUs (Intel Xeon), summing to 4.7 min.", "r²SCAN+U single point (12 atoms, 288 k-points, spin-polarised): 18 s on 16 vCPUs (Intel Xeon).", "r²SCAN+U relaxation (12 atoms, 72 k-points, spin-polarised, 8 steps): 23 s on 4 vCPUs (Intel Xeon).", "r²SCAN+U relaxation (12 atoms, 72 k-points, spin-polarised, 6 steps): 17 s on 16 vCPUs (Intel Xeon).", "r²SCAN+U single point with band energies, 3 runs (12 atoms, 288 k-points, spin-polarised): from 9 s (bands at 20 k-points) to 27 s (bands at 142 k-points) on 16 vCPUs (Intel Xeon), summing to 45 s.", "Together these used 42 vCPU-minutes."]}}